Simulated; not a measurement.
{"formula": "Ag2GeP2", "space_group": "I-42d", "property": "Seebeck coefficient against doping and temperature", "of": {"carriers": "electrons"}, "method": {"name": "Boltzmann equation at a constant relaxation time, on r²SCAN's bands with spin–orbit coupling", "program": "The DFT code and BoltzTraP2 26.3.1", "known_error": "In our tests on six undoped semimetals at 300 K, it had the wrong sign in four, and missed the measured coefficients by 9 to 177 μV/K. In later tests with the DFT code on ScAs and WSi₂, whose bands overlap by over 1 eV, it had the right signs, and missed their small coefficients by up to 7 μV/K. In our tests on 18 doped crystals with gaps under 1 eV in r²SCAN, it missed 76 measured coefficients by 24 μV/K in the median, and nine in ten by under 100."}, "notes": ["BoltzTraP2 interpolated the bands from 143 k-points that symmetry leaves distinct, and misses further points near the edges by about 1 meV.", "Each mass is that of one parabolic band with as many electrons and the same conductivity or Seebeck coefficient. Those are of the electrons alone, and count the undoped crystal's own among them.", "The values without an axis are for grains of all orientations side by side.", "While one sign of carrier conducts, the coefficient depends on how the relaxation time changes with energy, and not on its length. The second set of values has scattering in proportion to the density of states, which in doped crystals missed measurements by more, nearly always falling short, and sometimes had the wrong sign. Among undoped semimetals it had the measured sign in CoSi, NbP, NbAs, TaAs and ScAs, but on r²SCAN's bands not in Fe₂VAl.", "Doping only moves the Fermi level in the static crystal's bands, which is crude at 10²¹ per cm³. Phonon drag and polarons are left out, and whether the crystal can be so doped or so heated isn't calculated."], "caution": "Some of these results are doubtful; see the notes after them.", "values": {"net_doping_per_cm3": [1e+18, 1e+19, 1e+20, 1e+21], "seebeck_coefficient_microvolt_per_K": {"300 K": [-10, -67, -38, null], "600 K": [-13, -53, -72, null], "900 K": [-18, -45, -99, null]}, "seebeck_coefficient_with_scattering_by_density_of_states_microvolt_per_K": {"300 K": [18, -34, -21, null], "600 K": [0, -23, -42, null], "900 K": [-14, -26, -52, null]}, "seebeck_coefficient_by_axis_microvolt_per_K": {"a": {"300 K": [-90, -109, -37, null], "600 K": [-90, -114, -72, null], "900 K": [-86, -105, -101, null]}, "c": {"300 K": [114, 86, -44, null], "600 K": [119, 103, -77, null], "900 K": [113, 100, -85, null]}}, "conductivity_over_relaxation_time_1e18_per_ohm_m_s": {"300 K": [1.6, 1.9, 11, null], "600 K": [2.9, 3.1, 11, null], "900 K": [4.5, 4.6, 11, null]}, "conductivity_over_relaxation_time_by_axis_1e18_per_ohm_m_s": {"a": {"300 K": [1.5, 2.3, 15, null], "600 K": [2.8, 3.4, 14, null], "900 K": [4.4, 4.9, 14, null]}, "c": {"300 K": [1.9, 1.3, 4.0, null], "600 K": [3.2, 2.6, 4.1, null], "900 K": [4.6, 4.1, 4.4, null]}}, "undoped_seebeck_coefficient_microvolt_per_K": {"300 K": -2, "600 K": -8, "900 K": -15}, "undoped_seebeck_coefficient_with_scattering_by_density_of_states_microvolt_per_K": {"300 K": 24, "600 K": 2, "900 K": -12}, "undoped_seebeck_coefficient_by_axis_microvolt_per_K": {"a": {"300 K": -84, "600 K": -86, "900 K": -83}, "c": {"300 K": 114, "600 K": 120, "900 K": 114}}, "undoped_conductivity_over_relaxation_time_1e18_per_ohm_m_s": {"300 K": 1.6, "600 K": 2.9, "900 K": 4.5}, "undoped_conductivity_over_relaxation_time_by_axis_1e18_per_ohm_m_s": {"a": {"300 K": 1.4, "600 K": 2.7, "900 K": 4.4}, "c": {"300 K": 2.0, "600 K": 3.3, "900 K": 4.6}}, "undoped_carriers_of_each_sign_per_cm3": {"300 K": 5.6e+18, "600 K": 1.2e+19, "900 K": 2e+19}, "fermi_level_above_the_conduction_band_bottom_eV": {"300 K": [0.02, 0.05, 0.25, null], "600 K": [0.02, 0.04, 0.25, null], "900 K": [0.02, 0.04, 0.23, null]}, "conductivity_mass_in_electron_masses": {"300 K": [0.22, 0.22, 0.26, null], "600 K": [0.23, 0.24, 0.26, null], "900 K": [0.25, 0.25, 0.27, null]}, "seebeck_mass_in_electron_masses": {"300 K": [0.3, 0.29, 0.27, null], "600 K": [0.28, 0.28, 0.28, null], "900 K": [0.28, 0.28, 0.29, null]}, "highest_power_factor_over_relaxation_time_1e10_W_per_m_K2_s": {"300 K": 2.2, "600 K": 5.9, "900 K": 15}, "doping_at_that_power_factor_per_cm3": {"300 K": 3e+19, "600 K": 3e+20, "900 K": 4e+20}, "seebeck_coefficient_at_that_power_factor_microvolt_per_K": {"300 K": -72, "600 K": -44, "900 K": -69}, "with_a_coefficient_of_at_least_100_microvolt_per_K": {"highest_power_factor_over_relaxation_time_1e10_W_per_m_K2_s": {"900 K": 10}, "doping_at_that_power_factor_per_cm3": {"900 K": 9e+19}, "seebeck_coefficient_at_that_power_factor_microvolt_per_K": {"900 K": -101}}, "overlap_of_these_bands_eV": 0.04}, "structure": {"cell": {"a": 6.686, "c": 8.605}, "sites": [["Ag", "8d", 0.4436, 0.25, 0.125], ["Ge", "4a", 0, 0, 0], ["P", "8d", 0.819, 0.25, 0.125]], "relaxed_in": "r²SCAN", "starting_structure": "a guess, made by putting other elements into another crystal's structure, and relaxing or resizing it with learned potentials"}, "ground_state": {"method": "r²SCAN", "program": "dft", "energy_above_hull_meV_per_atom": 36, "magnetic_order": "none"}, "notes_on_the_results": {"notes": ["The undoped crystal's own electrons and holes change the coefficient by 10 μV/K or more up to 10¹⁹ per cm³ at 300 K, up to 10¹⁹ at 600 K and up to 10²⁰ at 900 K, and the second set's often at heavier doping and lower temperature too. Those values hang on the overlap, and on giving electrons and holes the same relaxation time. r²SCAN can close a real gap. HSE06 gives these bands a gap of 0.19 eV.", "The bands have an overlap of 0.04 eV, against a gap or overlap of under 0.05 eV without spin–orbit coupling. A narrow gap or an overlap can change much with the method, and these results with it.", "Within 0.3 eV of their bottom, the conduction bands have minima at a point near k = (0, 0, 0.05) (2 valleys). Here k is in the reciprocal axes of the conventional cell. Valleys with a barrier of under 15 meV between them count as one.", "If the real crystal has a gap, even HSE06 may leave it too narrow or closed, since the structure was relaxed without one, which can move the bonds that set it.", "The undoped values hang on the overlap, and the coefficient above all on the assumption that electrons and holes have the same relaxation time. At 300 and 600 K the two sets disagree even in its sign, so the bands alone don't settle it.", "A null Seebeck coefficient at one doping is where the Fermi level would lie over 0.5 eV beyond the overlap, which wasn't calculated.", "The highest power factor is sought among the dopings of 10¹⁷ to 10²¹ per cm³ that give the coefficient the carriers' own sign, and leave the Fermi level within 0.5 eV of the overlap. At 600 and 900 K it is still rising at one of those limits. At 300, 600 and 900 K its coefficient is under 100 μV/K in size, so the carriers' own conduction of heat would leave a poor thermoelectric.", "The remaining notes are on the crystal's structure and ground state.", "The ground state's bands, in r²SCAN, touch or overlap only slightly, and that functional can close a real gap."]}, "run_times": {"this_property": ["r²SCAN+SOC single point with band energies, 4 runs (10 atoms, 7×7×7 k-mesh): from 20 s (bands at 53 k-points) to 54 s (bands at 49 k-points) on 16 vCPUs, summing to 2.3 min.", "BoltzTraP2, band interpolation and Boltzmann transport (10 atoms, 12 bands, 143 irreducible k-points): 8 s on 4 vCPUs (Intel Xeon).", "BoltzTraP2, band interpolation and search for valleys (10 atoms, 12 bands, 143 irreducible k-points): 10 s on 4 vCPUs (Intel Xeon).", "Together these used 38 vCPU-minutes."]}}